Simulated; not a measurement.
{"formula": "Sr2InTaO6", "space_group": "I4/m", "property": "point defect", "of": {"defect": "In vacancy"}, "method": {"name": "HSE06 supercell at one k-point, with the atoms held where r²SCAN left them after a search in PBEsol, and corrected for its size", "program": "VASP 6.6.1, with our DFT code for the band gap and the permittivities, and pydefect 0.10.1 for the correction"}, "notes": ["Charges from +3 to −3 were calculated, in a supercell of 60 atoms whose images lie 9.9 Å apart. There, at one mean-value k-point, away from Γ, VASP relaxed 55 defect structures with PBEsol, and then, with r²SCAN, the best at each charge that the defect held. A relaxation stops, often at its first step in the second functional, once it is predicted to gain under 4 meV more in the first or 8 meV in the second, and that gain is counted. One that runs out of steps may have up to 50 meV left. The size correction (after Kumagai and Oba) uses a static permittivity of 20 to 28 by axis.", "Only the nearest neighbours are listed, so longer bonds may be left out.", "In such a compound of Ta, HSE06's gap may be too wide as well as too narrow, and the levels' depths err with it.", "The remaining notes are on the crystal's structure and ground state.", "A real form can lie above another if it is made at high pressure or temperature. DFT can also misrank two forms, as r²SCAN puts rutile above anatase, and hcp Co above bcc.", "In a wide-gap oxide of Ti, V, Nb, Ta, Mo or W, the gap in r²SCAN is typically 0 to 15% below the measured edge of absorption, by our tests."], "caution": "Some of these results are doubtful; see the notes after them.", "structure": {"cell": {"a": 5.707, "c": 8.248}, "sites": [["Sr", "4d", 0, 0.5, 0.25], ["In", "2a", 0, 0, 0], ["Ta", "2b", 0, 0, 0.5], ["O", "4e", 0, 0, 0.2596], ["O", "8h", 0.2063, 0.3144, 0]], "relaxed_in": "r²SCAN", "starting_structure": "a calculated one from the Materials Project"}, "values": {"host_band_gap_eV": 5.9, "stable_charges": [3, 1, -3], "transition_levels": [{"charges": "+3/+1", "above_valence_band_eV": 1.04, "below_conduction_band_eV": 4.86}, {"charges": "+1/-3", "above_valence_band_eV": 1.52, "below_conduction_band_eV": 4.38}]}, "ground_state": {"method": "r²SCAN", "program": "our DFT code", "energy_above_hull_meV_per_atom": 7, "magnetic_order": "none"}, "notes_on_the_results": {"notes": ["The perfect crystal gains by a distortion that a defect or a carrier set off in another calculation, so it is probably unstable at 0 K, and these numbers are for the undistorted form.", "VASP then ran HSE06 on eight of the defect's structures and on the perfect cell, with the atoms held. Those are the states that were stable in r²SCAN or might become so, and the hybrid hasn't tested any other charge. The valence-band top is the perfect cell's highest level, moved by r²SCAN's step from its k-point to the true top, and the gap of 5.9 eV is HSE06's by our DFT code. These values leave out spin–orbit coupling, which narrows the ground state's gap by 0.04 eV.", "A hybrid can put a charge's structures and spins in another order than r²SCAN does, and tends to favour bonds between anions. So any other one that r²SCAN had relaxed was to be repeated too, if by r²SCAN's differences of energy it would come within 0.2 eV of being stable in HSE06, or within 0.8 eV where it has more such bonds than r²SCAN's choice. That added one run, at a charge of +2, but that changes none of the stable states.", "As the Fermi level rises through the gap, the defect's charge goes from +3 to +1, then −3. (+3/+1) lies 1.04 eV above the valence-band top and 4.86 eV below the conduction-band bottom. It takes more than one electron at once (negative U), and there the charge +2 lies 0.12 eV higher. (+1/−3) lies 1.52 eV above the valence-band top and 4.38 eV below the conduction-band bottom. It takes more than one electron at once (negative U), and there the charge 0 lies 0.13 eV higher, −1 lies 0.62 eV higher and −2 lies 0.32 eV higher.", "At a charge of −3, its 6 nearest O (at first 2.14 Å away) move about 0.15 Å outwards. At a charge of +1, one O atom nearby moves 1.9 Å, and then has 2 O at 1.46 Å. At a charge of +3, one O atom nearby moves 2.0 Å, into the empty site, and then has 2 O at 1.39 to 1.43 Å, while one other O atom moves 1.4 Å, and 4 atoms have between them formed 3 O–O bonds of 1.39 to 1.47 Å.", "At a charge of 0, HSE06 leaves a force of 1.5 eV/Å, net of any in the perfect cell, on an atom of a localised state that misses being stable by 0.13 eV, so that state might gain up to some tenths of an eV by relaxing.", "Where this defect's charge is +3, +2 or +1, an atom has left its site, or a carrier lies some way off, so the defect has no clear centre. The size correction's point charge is then put at whichever of several places, among the defect's parts, makes the correction largest. One point charge describes so extended a defect only roughly, so those energies and their levels are less sure.", "At a charge of +1, 0 and −1 at least one starting structure didn't settle, or rearranged the whole cell, and is left out. At a charge of −1 or above, the vacancy's holes can bond the anions around it in many ways. So further starting structures brought those anions together, or moved one towards the empty site. The most promising new structures, if any, were also relaxed in r²SCAN, and count where it finds them clearly lower. A still lower one isn't ruled out.", "The remaining notes are on the crystal's structure and ground state.", "The crystal lies 7 meV per atom above another structure of this formula, a measured one (COD 1544359) in space group P2_1/c."], "on_the_method": {"known_error": "This sort of defect wasn't checked systematically, but donors' levels deeper than 0.1 eV were 0.3 eV from measured ones on average, and anion vacancies' 0.5 eV."}}, "run_times": {"this_property": ["Our DFT code, HSE06 single point with band energies (10 atoms, 4×4×4 k-mesh, bands at 3 k-points): 43 s on 16 vCPUs (AMD EPYC).", "Our DFT code, r²SCAN single point with band energies (10 atoms, 5×5×5 k-mesh, bands at 4 k-points): 7 s on 4 vCPUs (AMD EPYC).", "Our DFT code, r²SCAN DFPT Γ-point phonons, permittivity and Born charges with their ground state (10 atoms, 4×4×4 k-mesh, further k-points of its own for the field's response): 16 s on 16 vCPUs (AMD EPYC).", "pydefect, finite-size charge corrections, 75 runs: 2 to 3 s each on 4 vCPUs, summing to 2.7 min.", "Its runs, timed or not, include those on the perfect crystal, and the semilocal search for the defect's structures."]}}